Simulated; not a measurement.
{"material": "NbRh₃ on AlN(000-1)", "family": "contacts to nitride semiconductors", "design": {"semiconductor": "AlN", "face": "(000-1)", "contact": "NbRh3"}, "name": "NbRh₃ on AlN(000-1)", "semiconductor": "AlN", "semiconductor_face": "(000-1)", "contact": "NbRh3", "contact_structure": "relaxed from COD 1539040", "contact_space_group": "Pm-3m", "spin": "none, so any magnetic order is left out", "terminating_element": null, "segregated_element": null, "method": "Periodic cells of alternating semiconductor and contact, each with two interfaces and its own orientation of the contact, which takes the strain. The learned potential PET-MAD chose each cell's endings and arrangement. Our DFT code then relaxed all but the semiconductor's middle in r²SCAN (PAW, 480 eV). A barrier joins r²SCAN's Fermi level to the bulk's HSE06 band edges through the electrostatic potential in that middle, with spin–orbit coupling in the valence edge. It is the named face's, and the interface energy is the mean of that face's and the opposite one's. The interface energy is against the bulk semiconductor and the strained contact, whose strain energy is the learned potential's, at the chemical potentials given, which are in the middle of any range that is left free, and against the pure element for any added atoms. That with no reservoir has each cell at the potentials that favour it least, of those that the two crystals allow. A relaxation has settled once its forces are under 0.12 eV/Å and the next step promises under 0.03 eV, or once they are under 0.35 eV/Å and two steps have gained under 0.03 eV.", "check_against_measurements": {"summary": "This method failed its comparison with measurements on such contacts. Against published electron barriers of 13 contacts on GaN and AlN, it was 1.16 eV off (root mean square), though studies of n-type and p-type layers differ by more than that among themselves. Within one study, the difference between two contacts was 1.00 eV off, which is worse than the 0.42 eV of predicting none. AlGaN₂, BN, most compounds and interface energies are unchecked. That comparison came before the search was made to favour stoichiometric faces, and a rerun of most of its cases was still worse than predicting none. The calculated gaps of GaN and AlN are 3.15 and 5.61 eV, against a measured 3.43 (Liu et al., MRS Proceedings) and 6.02 (Physical Review B 82, 075208, 2010). So these values are this method's, and aren't known to be a real contact's.", "properties": {}}, "notes": ["with one cell, the barrier is that of the arrangement found, and another search could give a different one", "on this polar face the barrier is rough, as the potential's slope in the semiconductor's middle is followed in a straight line to the face", "every interface is clean and at 0 K; the search lets the outer 3 to 4 Å of each crystal mix, which for a reactive metal can take up most or all of the contact, as that may be only 11 Å thick", "the search is short and can miss the lowest arrangement, and the barriers have no image lowering or band bending", "the k-mesh is shifted to leave out the zone's centre, so states at a band's very edge aren't sampled; a negative barrier means that the Fermi level lies in the band, and its size is rough", "VASP supplied the band edges' small steps from the k-mesh to the true extrema, and the spin–orbit shift", "in choosing the cells, any more or less N than a stoichiometric face has was priced at whichever end of the semiconductor's range of chemical potentials favours it least", "the search could add or remove outer atoms, so the element that meets the contact needn't be the one that usually ends this face"], "electron_barrier_eV": 2.43, "hole_barrier_eV": 3.18, "hse06_band_gap_eV": 5.61, "interface_energy_J_per_m2": 2.26, "interface_energy_with_no_reservoir_J_per_m2": 2.26, "values_are": "means over the cells", "cells_without_a_result": 0, "barrier_standard_error_eV": 0.27, "barrier_standard_error_is": "from the 0.27 eV by which such a contact's cells usually scatter", "chemical_potentials_against_the_elements_eV": {"Al": -1.63, "N": -1.63, "Nb": -1.15, "Rh": -0.38}, "cells": [{"contact_face": "(111)", "contact_strains_percent": [-1.6, -1.6], "area_angstrom2": 25.1, "formula": "Al27N27Nb6Rh18", "electron_barrier_eV": 2.43, "hole_barrier_eV": 3.18, "interface_energy_J_per_m2": 2.26, "rough_electron_barrier_at_the_opposite_face_eV": 3.25, "k_mesh": [6, 6, 1], "largest_force_eV_per_angstrom": 0.05, "relaxation_settled": true, "thickest_mixed_layer_angstrom": 0.0, "contact_atoms": 24, "contact_atoms_over_3.6_angstrom_from_the_semiconductors": 16, "structure_from_the_learned_potential": {"lattice_angstrom": [[4.659, 2.69, 0.0], [-4.659, 2.69, 0.0], [0.007, -1.805, 36.194]], "species": ["Nb", "Rh", "Rh", "Rh", "Nb", "Rh", "Rh", "Rh", "Al", "Al", "Al", "N", "N", "N", "Al", "Al", "Al", "N", "N", "N", "Al", "Al", "Al", "N", "N", "N", "Al", "Al", "Al", "N", "N", "N", "Al", "Al", "Al", "N", "N", "N", "Al", "Al", "Al", "N", "N", "N", "Al", "Al", "Al", "N", "N", "N", "Al", "Al", "Al", "N", "N", "N", "Al", "Al", "Al", "N", "N", "N", "Nb", "Rh", "Rh", "Rh", "Rh", "Rh", "Rh", "Nb", "Nb", "Rh", "Rh", "Rh", "Nb", "Rh", "Rh", "Rh"], "cartesian_positions_angstrom": [[1.547, 0.911, -14.854], [1.551, 3.588, -14.963], [3.886, 2.259, -14.963], [-0.791, 2.256, -14.963], [3.102, 3.597, -12.787], [0.775, 4.938, -12.699], [0.768, 2.252, -12.7], [-1.554, 3.6, -12.698], [-4.608, 2.685, -10.284], [1.526, 2.646, -10.287], [-1.573, 2.735, -10.285], [3.106, 3.585, -9.764], [0.001, 3.585, -9.656], [1.554, 0.895, -9.598], [-1.553, 0.896, -7.783], [-0.0, 3.586, -7.747], [1.553, 0.897, -7.72], [1.561, 2.7, -7.177], [4.646, 2.691, -7.178], [-1.548, 2.677, -7.177], [-1.55, 2.684, -5.268], [-0.006, 0.0, -5.268], [1.557, 2.694, -5.268], [1.553, 0.896, -4.692], [-1.553, 0.896, -4.678], [0.0, 3.586, -4.686], [1.553, 0.897, -2.781], [-1.553, 0.897, -2.781], [0.0, 3.586, -2.781], [-1.553, 2.69, -2.193], [0.0, 0.0, -2.193], [1.553, 2.69, -2.193], [-1.553, 2.69, -0.294], [0.0, 0.0, -0.294], [1.553, 2.69, -0.294], [1.553, 0.897, 0.294], [-1.553, 0.897, 0.294], [0.0, 3.586, 0.294], [1.553, 0.897, 2.193], [-1.553, 0.897, 2.193], [0.0, 3.586, 2.193], [-1.553, 2.69, 2.781], [0.0, 0.0, 2.781], [1.553, 2.69, 2.781], [-1.553, 2.69, 4.671], [0.001, -0.001, 4.671], [1.555, 2.69, 4.671], [1.551, 0.897, 5.282], [-1.551, 0.898, 5.282], [0.0, 3.584, 5.282], [1.548, 0.9, 7.165], [0.0, 3.581, 7.165], [-1.548, 0.9, 7.164], [1.565, 2.696, 7.784], [-0.0, 5.367, 7.783], [-1.563, 2.697, 7.784], [-0.0, 5.311, 9.661], [1.614, 2.722, 9.662], [-1.61, 2.724, 9.663], [0.007, 3.506, 10.268], [-1.486, 0.939, 10.268], [1.481, 0.93, 10.269], [0.005, 1.791, 11.912], [-2.392, 3.184, 12.329], [2.406, 3.169, 12.329], [-0.006, 4.399, 12.328], [-0.808, 3.098, 14.478], [1.542, 1.839, 14.479], [-0.724, 0.433, 14.478], [1.555, 4.482, 14.471], [-1.551, 4.482, 16.713], [-1.548, 1.787, 16.742], [-3.876, 3.139, 16.743], [0.776, 3.136, 16.742], [0.002, 1.792, 18.936], [0.006, 4.486, 18.991], [2.328, 3.135, 18.991], [-2.322, 3.132, 18.992]]}, "structure_relaxed_in_r2scan": {"lattice_angstrom": [[4.659, 2.69, 0.0], [-4.659, 2.69, 0.0], [0.009, -1.791, 36.193]], "species": ["Nb", "Rh", "Rh", "Rh", "Nb", "Rh", "Rh", "Rh", "Al", "Al", "Al", "N", "N", "N", "Al", "Al", "Al", "N", "N", "N", "Al", "Al", "Al", "N", "N", "N", "Al", "Al", "Al", "N", "N", "N", "Al", "Al", "Al", "N", "N", "N", "Al", "Al", "Al", "N", "N", "N", "Al", "Al", "Al", "N", "N", "N", "Al", "Al", "Al", "N", "N", "N", "Al", "Al", "Al", "N", "N", "N", "Nb", "Rh", "Rh", "Rh", "Rh", "Rh", "Rh", "Nb", "Nb", "Rh", "Rh", "Rh", "Nb", "Rh", "Rh", "Rh"], "cartesian_positions_angstrom": [[1.542, 0.897, -14.801], [1.548, 3.585, -15.002], [3.88, 2.234, -15.002], [-0.783, 2.25, -14.998], [3.112, 3.586, -12.845], [0.766, 4.913, -12.71], [0.76, 2.25, -12.708], [-1.548, 3.59, -12.712], [-4.614, 2.687, -10.292], [1.529, 2.653, -10.292], [-1.574, 2.731, -10.295], [3.106, 3.588, -9.748], [0.0, 3.586, -9.654], [1.553, 0.897, -9.602], [-1.553, 0.898, -7.798], [0.0, 3.587, -7.761], [1.553, 0.897, -7.735], [1.561, 2.7, -7.17], [4.646, 2.692, -7.17], [-1.548, 2.679, -7.17], [-1.55, 2.684, -5.273], [-0.006, 0.001, -5.273], [1.556, 2.696, -5.273], [1.553, 0.897, -4.684], [-1.553, 0.897, -4.672], [-0.0, 3.587, -4.679], [1.553, 0.897, -2.781], [-1.553, 0.897, -2.781], [0.0, 3.586, -2.781], [-1.553, 2.69, -2.193], [0.0, 0.0, -2.193], [1.553, 2.69, -2.193], [-1.553, 2.69, -0.294], [0.0, 0.0, -0.294], [1.553, 2.69, -0.294], [1.553, 0.897, 0.294], [-1.553, 0.897, 0.294], [0.0, 3.586, 0.294], [1.553, 0.897, 2.193], [-1.553, 0.897, 2.193], [0.0, 3.586, 2.193], [-1.553, 2.69, 2.781], [0.0, 0.0, 2.781], [1.553, 2.69, 2.781], [-1.553, 2.689, 4.678], [0.0, -0.001, 4.678], [1.553, 2.69, 4.678], [1.552, 0.897, 5.273], [-1.552, 0.897, 5.273], [-0.0, 3.585, 5.272], [1.549, 0.898, 7.17], [0.0, 3.581, 7.17], [-1.55, 0.899, 7.17], [1.56, 2.693, 7.763], [-0.001, 5.37, 7.761], [-1.56, 2.694, 7.763], [-0.002, 5.32, 9.659], [1.605, 2.716, 9.662], [-1.604, 2.719, 9.662], [0.005, 3.524, 10.238], [-1.502, 0.93, 10.237], [1.496, 0.921, 10.235], [-0.002, 1.789, 11.961], [-2.399, 3.185, 12.317], [2.404, 3.175, 12.314], [-0.012, 4.395, 12.307], [-0.797, 3.118, 14.473], [1.554, 1.833, 14.47], [-0.733, 0.443, 14.461], [1.556, 4.487, 14.433], [-1.549, 4.485, 16.727], [-1.551, 1.791, 16.721], [-3.877, 3.145, 16.722], [0.776, 3.143, 16.723], [0.01, 1.797, 18.906], [0.007, 4.486, 18.975], [2.331, 3.146, 18.974], [-2.328, 3.133, 18.974]]}}], "run_times": ["structure search with the learned potential PET-MAD, 2 runs (78 to 138 atoms): 642 to 927 s each on 16 vCPUs (AMD EPYC).", "r²SCAN relaxation in our DFT code (78 atoms): 242 s on 16 vCPUs (Intel Xeon).", "r²SCAN single point in our DFT code (78 atoms): 336 s on 16 vCPUs (Intel Xeon)."]}